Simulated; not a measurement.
{"formula": "Cs2NaBiBr6", "space_group": "Fm-3m", "property": "band gap", "method": {"name": "HSE06, without phonons or spin–orbit coupling, but for the values that name the coupling", "program": "dft", "known_error": "In our tests on 56 compounds of Tl, Pb or Bi, HSE06 without spin–orbit coupling missed the measured gap by 0.5 eV on average, and was usually too wide."}, "notes": ["The change that spin–orbit coupling makes to the gap is from HSE06 made self-consistent with it.", "In our tests on 16 gaps under 4 eV, HSE06 with the coupling was 0.2 eV narrower than measured on average, and it can be 1 eV narrower in an ionic crystal."], "structure": {"cell": {"a": 11.333}, "sites": [["Cs", "8c", 0.25, 0.25, 0.25], ["Na", "4a", 0, 0, 0], ["Bi", "4b", 0.5, 0.5, 0.5], ["Br", "24e", 0.2501, 0, 0]], "relaxed_in": "r²SCAN+rVV10", "starting_structure": "a calculated one from the Materials Project"}, "values": {"band_gap_eV": 3.87, "gap_type": "indirect", "valence_top_at": "W", "conduction_bottom_at": "L", "least_direct_gap_eV": 4.1, "least_direct_gap_at": "L", "band_gap_with_spin_orbit_eV": 3.11, "least_direct_gap_with_spin_orbit_eV": 3.4}, "ground_state": {"method": "r²SCAN+rVV10", "program": "dft", "energy_above_hull_meV_per_atom": 8, "band_gap_eV": 3.47, "band_gap_with_spin_orbit_eV": 2.7, "magnetic_order": "none"}, "run_times": {"this_property": ["HSE06 single point with band energies, 2 runs (10 atoms): 5 s (2×2×2 k-mesh, bands at 1 k-point) and 12 s (16 k-points, bands at 2 k-points) on 16 vCPUs.", "HSE06+SOC single point with band energies (10 atoms, 2×2×2 k-mesh, bands at 1 k-point): 31 s on 16 vCPUs (Intel Xeon).", "Together these used 13 vCPU-minutes."]}}